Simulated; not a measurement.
{"formula": "CaY2HfO6", "space_group": "R3", "property": "elastic stiffness", "method": {"name": "r²SCAN, from the stresses under strains of about 1% with the atoms relaxed, at 0 K", "program": "dft", "known_error": "In our tests of r²SCAN on semiconductors and insulators without moments, the bulk modulus was typically 6% from the measured one (167 crystals), and the shear modulus 4%, mostly too high (57)."}, "notes": ["The constants are the independent ones, in Voigt's notation, with x along a and y in the plane of a and b.", "The first three moduli are a polycrystal's, as Hill's means of Reuss's and Voigt's bounds, and they give the sound speeds and the Debye temperature. The hydrostatic bulk modulus is a single crystal's, in the limit of zero pressure. The minimum conductivity is Cahill's estimate of what vibrations alone would carry in the same solid fully disordered, at high temperature, and isn't the crystal's.", "An elastically stable crystal can still have unstable vibrations.", "The values leave out spin–orbit coupling.", "The remaining notes are on the crystal's structure and ground state.", "The gap in r²SCAN is typically 20 to 30% too narrow, by our tests."], "structure": {"cell": {"a": 5.692, "c": 14.922}, "sites": [["Ca", "3a", 0, 0, 0], ["Y", "3a", 0, 0, 0.2186], ["Y", "3a", 0, 0, 0.7212], ["Hf", "3a", 0, 0, 0.5093], ["O", "9b", 0.0073, 0.3699, 0.7803], ["O", "9b", 0.0584, 0.6732, 0.2733]], "relaxed_in": "r²SCAN", "starting_structure": "a calculated one from the Alexandria database"}, "values": {"bulk_modulus_GPa": 142, "shear_modulus_GPa": 66.4, "young_modulus_GPa": 172, "poisson_ratio": 0.3, "elastically_stable": true, "elastic_constants_GPa": {"C11": 267, "C12": 131, "C13": 86.1, "C33": 181, "C44": 66.3, "C14": 8.5, "C15": 7.2}, "density_g_per_cm3": 5.86, "hydrostatic_bulk_modulus_GPa": 138, "bulk_modulus_bounds_GPa": [138, 147], "shear_modulus_bounds_GPa": [65.2, 67.6], "universal_anisotropy_index": 0.25, "bulk_over_shear_modulus": 2.14, "young_moduli_along_x_y_z_GPa": [186, 186, 144], "linear_compressibilities_along_x_y_z_per_TPa": [1.66, 1.66, 3.94], "longitudinal_sound_speed_km_per_s": 6.28, "transverse_sound_speed_km_per_s": 3.37, "mean_sound_speed_km_per_s": 3.76, "debye_temperature_K": 465, "minimum_lattice_thermal_conductivity_W_per_m_K": 1.2}, "ground_state": {"method": "r²SCAN", "program": "dft", "energy_above_hull_meV_per_atom": 49, "magnetic_order": "none"}, "run_times": {"this_property": ["r²SCAN relaxation in a fixed cell for the elastic constants, 4 runs (10 atoms, 5×5×5 k-mesh, 5 steps): 14 to 19 s each on 16 vCPUs (AMD EPYC), summing to 66 s."]}}